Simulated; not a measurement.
{"material": "amorphous Ta₀.₇Ho₀.₃O₂.₂ on Ge", "family": "amorphous insulators on silicon, germanium and other cubic channels", "design": {"channel": "Ge", "host": "Ta", "guest": "Ho", "share": 0.3, "nitrogen": 0}, "what": "one periodic stack of amorphous Ta₀.₇Ho₀.₃O₂.₂ and Ge(001), with two interfaces", "formula": "Ho12Ta28Ge88O104", "method": "A stack is periodic, with two abrupt interfaces on Ge(001), and has no native oxide, interlayer, hydrogen or fixed charge. The insulator has just enough extra anions to take the electrons of the faces' cut bonds. The insulator was melted and quenched between the faces by the learned potential PET-MAD, with every mass set to 25 u, under restraints that keep the channel whole, its back bonds free of anions, the anions apart and the film unpolarised. Then r²SCAN relaxed it for up to about eight steps at one k-point, with the channel's inner planes held, and lined up the two sides by the potentials at their atoms. The insulator's edges are medians over 6 cells of the glass alone, which PET-MAD quenched and r²SCAN relaxed. They are from PBE0 with 1/ε∞ of exact exchange, in one snapshot of PET-MAD's zero-point and 300 K vibrations. The channel's edges are HSE06's at r²SCAN's lattice, with the valence edge raised as spin–orbit coupling raises r²SCAN's. The code is our DFT code, but for the channel's lattice and spin–orbit shift and the glass's ε∞, which are VASP's.", "check_against_measurements": {"summary": "This method failed its check, against internal photoemission from one group on 12 channels and photoemission from seven groups on silicon. Between channels, a change in the insulator's conduction edge over the channel's valence edge was 0.68 eV off (root mean square), where 0.5 was allowed and predicting no change gives 0.70. A change of insulator was 0.69 eV off for electrons, against 0.64, and 0.87 for holes, against 0.92. Without silica, both were about twice as far off as predicting no change. Against internal photoemission, the conduction edges of insulators other than silica lay 0.5 eV too low on silicon, on average, and 0.5 eV too high on germanium. Barriers for holes were 0.7 eV too high on average, and Al₂O₃'s and HfO₂'s on silicon 0.9 to 2.3 eV too high. Nine of the alloy channels weren't compared, SiGe among them. The channel's gap, which the barrier for electrons subtracts, is unchecked, as are the density, the permittivity and the bonds.", "properties": {}}, "known_limit": "Where our DFT code holds a lanthanide's 4f shell in the core, it uses pslibrary's PAW files with an added f projector. That projector was set by agreement with VASP, so a repeat in VASP isn't wholly independent.", "caveats": ["The potential feels no long-range field, and it sets where the ions near the interface end up, and so the interface's dipole. Melting eight pairs again in r²SCAN moved their mean barriers by up to 0.7 eV, and the standard errors leave that out.", "A stack has a gap if r²SCAN gives it over 0.3 eV at its one k-point. The others are averaged in, and the mean is unsound if they are the majority.", "The learned potential treated Ho as Y. DFT has Ho with its 4f shell in the core, so the edges leave out any 4f levels.", "By our own rule, a cell is partly crystallised if its cations' strongest Bragg peak is over half a perfect crystal's. Glassy ones have 0.15 to 0.4 of it, and some lie between.", "The hybrid's gaps of these glasses can miss those of real films by about 2 eV either way. Silica's is 9.9 eV against a measured 8.9 (Afanas'ev and Stesmans, 2000)."], "this_stack": {"electron_barrier_ev": 1.854, "hole_barrier_ev": 3.295, "r2scan_gap_at_one_k_point_ev": 0.422}, "mean_of_all_stacks": {"electron_barrier_ev": 1.82, "hole_barrier_ev": 3.329, "percent_with_a_gap": 100.0}, "partly_crystallised": false, "strongest_bragg_peak_of_the_cations": 0.197, "mean_atom_of_the_channel_faces": {"bonds_to_insulator_anions": 2.125, "bonds_to_insulator_cations": 0.0, "bonds_along_the_face": 0.0, "share_with_under_four_bonds": 0.062}, "largest_force_left_ev_angstrom": 0.115, "quench_ps": 13.8, "structure_from_learned_potential": {"lattice_angstrom": [[11.361, 0.0, 0.0], [0.0, 11.361, 0.0], [0.0, 0.0, 33.705]], "sites_fractional": [["Ge", 0.9662, 0.0102, 0.4348], ["Ge", 0.2818, 0.2735, 0.4383], ["Ge", 0.9827, 0.5072, 0.42], ["Ge", 0.2753, 0.772, 0.4193], ["Ge", 0.4786, 0.9921, 0.4232], ["Ge", 0.7704, 0.2923, 0.4226], ["Ge", 0.4962, 0.4903, 0.4185], ["Ge", 0.7774, 0.792, 0.415], ["Ge", 0.1433, 0.3819, 0.3869], ["Ge", 0.3652, 0.1396, 0.3831], ["Ge", 0.1161, 0.8892, 0.3844], ["Ge", 0.3828, 0.6314, 0.3775], ["Ge", 0.627, 0.3784, 0.3762], ["Ge", 0.8803, 0.138, 0.3814], ["Ge", 0.6268, 0.8971, 0.3777], ["Ge", 0.8723, 0.6346, 0.3757], ["Ge", 0.0116, 0.2601, 0.3404], ["Ge", 0.2503, 0.0024, 0.3398], ["Ge", 0.0079, 0.7568, 0.3378], ["Ge", 0.2527, 0.5041, 0.3384], ["Ge", 0.5001, 0.247, 0.3381], ["Ge", 0.7576, 0.0133, 0.3369], ["Ge", 0.5094, 0.7573, 0.3372], ["Ge", 0.7507, 0.5039, 0.3359], ["Ge", 0.125, 0.125, 0.2949], ["Ge", 0.375, 0.375, 0.2949], ["Ge", 0.125, 0.625, 0.2949], ["Ge", 0.375, 0.875, 0.2949], ["Ge", 0.625, 0.125, 0.2949], ["Ge", 0.875, 0.375, 0.2949], ["Ge", 0.625, 0.625, 0.2949], ["Ge", 0.875, 0.875, 0.2949], ["Ge", 0.0, 0.0, 0.2528], ["Ge", 0.25, 0.25, 0.2528], ["Ge", 0.0, 0.5, 0.2528], ["Ge", 0.25, 0.75, 0.2528], ["Ge", 0.5, 0.0, 0.2528], ["Ge", 0.75, 0.25, 0.2528], ["Ge", 0.5, 0.5, 0.2528], ["Ge", 0.75, 0.75, 0.2528], ["Ge", 0.125, 0.375, 0.2107], ["Ge", 0.375, 0.125, 0.2107], ["Ge", 0.125, 0.875, 0.2107], ["Ge", 0.375, 0.625, 0.2107], ["Ge", 0.625, 0.375, 0.2107], ["Ge", 0.875, 0.125, 0.2107], ["Ge", 0.625, 0.875, 0.2107], ["Ge", 0.875, 0.625, 0.2107], ["Ge", 0.0, 0.25, 0.1685], ["Ge", 0.25, 0.0, 0.1685], ["Ge", 0.0, 0.75, 0.1685], ["Ge", 0.25, 0.5, 0.1685], ["Ge", 0.5, 0.25, 0.1685], ["Ge", 0.75, 0.0, 0.1685], ["Ge", 0.5, 0.75, 0.1685], ["Ge", 0.75, 0.5, 0.1685], ["Ge", 0.125, 0.125, 0.1264], ["Ge", 0.375, 0.375, 0.1264], ["Ge", 0.125, 0.625, 0.1264], ["Ge", 0.375, 0.875, 0.1264], ["Ge", 0.625, 0.125, 0.1264], ["Ge", 0.875, 0.375, 0.1264], ["Ge", 0.625, 0.625, 0.1264], ["Ge", 0.875, 0.875, 0.1264], ["Ge", 0.0099, 0.9963, 0.0823], ["Ge", 0.2541, 0.2426, 0.0822], ["Ge", 0.0015, 0.4999, 0.0846], ["Ge", 0.2519, 0.7477, 0.0806], ["Ge", 0.5009, 0.9993, 0.0838], ["Ge", 0.7463, 0.2503, 0.0838], ["Ge", 0.4999, 0.4995, 0.0818], ["Ge", 0.7488, 0.7453, 0.086], ["Ge", 0.1272, 0.3757, 0.0435], ["Ge", 0.3913, 0.1273, 0.0375], ["Ge", 0.1367, 0.8761, 0.0345], ["Ge", 0.3772, 0.6217, 0.0369], ["Ge", 0.6185, 0.3676, 0.0388], ["Ge", 0.8747, 0.1222, 0.0449], ["Ge", 0.614, 0.8558, 0.0451], ["Ge", 0.8705, 0.6207, 0.044], ["Ge", 0.9776, 0.2708, 0.0049], ["Ge", 0.3015, 0.9731, 0.9914], ["Ge", 0.9705, 0.7661, 0.0021], ["Ge", 0.2557, 0.4795, 0.9958], ["Ge", 0.4776, 0.2822, 0.9854], ["Ge", 0.7634, 0.9697, 0.0113], ["Ge", 0.502, 0.7426, 0.9876], ["Ge", 0.7635, 0.4822, 0.9987], ["Ho", 0.1433, 0.1337, 0.8547], ["O", 0.2121, 0.7792, 0.624], ["O", 0.5813, 0.5292, 0.4592], ["O", 0.6233, 0.1964, 0.6939], ["O", 0.7193, 0.1265, 0.5434], ["O", 0.3499, 0.4766, 0.8116], ["O", 0.7042, 0.0804, 0.8965], ["O", 0.6453, 0.4081, 0.5638], ["Ho", 0.3685, 0.9503, 0.6039], ["O", 0.4982, 0.9598, 0.9031], ["O", 0.7909, 0.2937, 0.9041], ["Ta", 0.9001, 0.4071, 0.7577], ["O", 0.7584, 0.8431, 0.6033], ["Ta", 0.6279, 0.413, 0.6172], ["O", 0.2793, 0.0227, 0.942], ["O", 0.513, 0.1706, 0.8628], ["O", 0.4129, 0.4841, 0.893], ["Ho", 0.5527, 0.3968, 0.5056], ["Ta", 0.1705, 0.8756, 0.7528], ["Ho", 0.1636, 0.0845, 0.5194], ["O", 0.0077, 0.4131, 0.6038], ["O", 0.875, 0.3773, 0.9815], ["O", 0.3735, 0.0148, 0.5339], ["O", 0.9033, 0.754, 0.7671], ["Ta", 0.0869, 0.6268, 0.9173], ["Ta", 0.6383, 0.7169, 0.6089], ["O", 0.488, 0.389, 0.7133], ["O", 0.5134, 0.2961, 0.6296], ["O", 0.9015, 0.3311, 0.5254], ["O", 0.7077, 0.8027, 0.7363], ["O", 0.5075, 0.807, 0.6133], ["Ta", 0.0392, 0.3777, 0.5518], ["Ta", 0.1218, 0.8012, 0.5755], ["Ho", 0.3092, 0.4105, 0.6845], ["O", 0.6574, 0.5862, 0.8788], ["O", 0.156, 0.5678, 0.8642], ["O", 0.0211, 0.6936, 0.6586], ["O", 0.2888, 0.008, 0.8688], ["O", 0.8084, 0.9696, 0.7863], ["O", 0.7978, 0.6439, 0.6361], ["O", 0.4669, 0.1694, 0.9486], ["O", 0.9021, 0.8645, 0.4355], ["O", 0.8117, 0.4111, 0.8107], ["Ta", 0.9769, 0.663, 0.5154], ["Ta", 0.3212, 0.5637, 0.8557], ["O", 0.2269, 0.0284, 0.7605], ["Ho", 0.8094, 0.6796, 0.9098], ["Ta", 0.3899, 0.1143, 0.9021], ["Ho", 0.9444, 0.5027, 0.6556], ["O", 0.7626, 0.1785, 0.824], ["O", 0.9893, 0.6847, 0.5757], ["O", 0.1523, 0.2644, 0.5433], ["O", 0.9573, 0.4927, 0.9109], ["Ho", 0.4078, 0.292, 0.8208], ["O", 0.1797, 0.9473, 0.5632], ["Ta", 0.655, 0.7676, 0.5101], ["Ta", 0.8326, 0.1798, 0.5092], ["O", 0.2399, 0.7721, 0.7149], ["Ho", 0.822, 0.2111, 0.682], ["O", 0.2212, 0.0438, 0.6323], ["O", 0.3429, 0.5953, 0.6623], ["O", 0.4096, 0.3747, 0.4426], ["O", 0.2991, 0.2362, 0.8824], ["O", 0.82, 0.7144, 0.5155], ["O", 0.0987, 0.1324, 0.7047], ["O", 0.9852, 0.602, 0.4622], ["Ta", 0.7482, 0.6677, 0.7671], ["Ta", 0.5621, 0.1324, 0.6414], ["O", 0.0284, 0.8987, 0.7299], ["O", 0.4846, 0.7424, 0.5056], ["O", 0.9563, 0.1027, 0.5388], ["O", 0.3785, 0.8778, 0.4369], ["O", 0.964, 0.1512, 0.6322], ["Ta", 0.8675, 0.126, 0.7826], ["O", 0.8682, 0.0694, 0.7264], ["Ta", 0.8546, 0.8939, 0.7368], ["O", 0.7946, 0.539, 0.7365], ["O", 0.484, 0.6196, 0.951], ["O", 0.5251, 0.0731, 0.5877], ["Ta", 0.1529, 0.1909, 0.7571], ["O", 0.1883, 0.7496, 0.9228], ["Ta", 0.1243, 0.157, 0.6509], ["O", 0.6906, 0.0306, 0.9703], ["O", 0.7256, 0.0984, 0.6349], ["O", 0.0911, 0.0396, 0.4631], ["Ta", 0.3477, 0.6561, 0.5108], ["Ta", 0.6791, 0.2156, 0.8694], ["Ho", 0.8519, 0.0344, 0.591], ["O", 0.0238, 0.2681, 0.8759], ["O", 0.6423, 0.9164, 0.5279], ["O", 0.1441, 0.792, 0.798], ["O", 0.7561, 0.8525, 0.8946], ["O", 0.0126, 0.5071, 0.7762], ["O", 0.5854, 0.3795, 0.7935], ["O", 0.2371, 0.3049, 0.7338], ["Ta", 0.6519, 0.9379, 0.9242], ["Ta", 0.5792, 0.2887, 0.7426], ["O", 0.8062, 0.63, 0.8201], ["O", 0.9298, 0.3736, 0.7024], ["O", 0.9693, 0.6861, 0.9564], ["O", 0.6797, 0.7668, 0.455], ["O", 0.8511, 0.873, 0.6787], ["O", 0.5695, 0.3671, 0.9499], ["Ta", 0.206, 0.6728, 0.6701], ["O", 0.8526, 0.079, 0.466], ["O", 0.9776, 0.7019, 0.8792], ["O", 0.172, 0.5231, 0.9539], ["O", 0.6363, 0.6654, 0.5575], ["O", 0.6098, 0.3811, 0.8684], ["O", 0.2587, 0.7107, 0.5531], ["O", 0.455, 0.0287, 0.6594], ["O", 0.5362, 0.0365, 0.4689], ["O", 0.9891, 0.8936, 0.6047], ["O", 0.3737, 0.7154, 0.8551], ["O", 0.0741, 0.5206, 0.5277], ["Ta", 0.5258, 0.0687, 0.5263], ["O", 0.7687, 0.2664, 0.7499], ["O", 0.0704, 0.7931, 0.5152], ["O", 0.5812, 0.5658, 0.63], ["O", 0.013, 0.0819, 0.8054], ["O", 0.7189, 0.2748, 0.4727], ["O", 0.2277, 0.2211, 0.8071], ["O", 0.2105, 0.2931, 0.6462], ["O", 0.6186, 0.7975, 0.9554], ["Ho", 0.3356, 0.8469, 0.9016], ["O", 0.1393, 0.5246, 0.683], ["Ta", 0.6765, 0.4908, 0.8273], ["O", 0.3937, 0.5063, 0.5205], ["O", 0.609, 0.6044, 0.7904], ["Ta", 0.5638, 0.5046, 0.9207], ["Ho", 0.009, 0.659, 0.8175], ["O", 0.888, 0.3903, 0.4345], ["O", 0.7179, 0.5479, 0.9529], ["O", 0.0259, 0.2338, 0.9564], ["O", 0.4937, 0.2234, 0.5185], ["O", 0.769, 0.3762, 0.6418], ["O", 0.4741, 0.1948, 0.7676], ["O", 0.3869, 0.8452, 0.9723], ["Ta", 0.8964, 0.782, 0.6356], ["O", 0.2634, 0.6777, 0.4628], ["Ta", 0.9445, 0.3312, 0.9175], ["O", 0.9935, 0.2605, 0.7671], ["O", 0.8676, 0.8756, 0.9865], ["O", 0.3445, 0.3622, 0.9782]]}, "structure_after_r2scan": {"lattice_angstrom": [[11.361, 0.0, 0.0], [0.0, 11.361, 0.0], [0.0, 0.0, 33.705]], "sites_fractional": [["Ge", 0.9488, 0.0064, 0.4345], ["Ge", 0.2747, 0.2685, 0.4393], ["Ge", 0.9787, 0.4998, 0.4202], ["Ge", 0.2739, 0.7666, 0.4196], ["Ge", 0.4774, 0.9851, 0.4236], ["Ge", 0.765, 0.2908, 0.4232], ["Ge", 0.4941, 0.4854, 0.421], ["Ge", 0.7715, 0.7837, 0.4142], ["Ge", 0.1409, 0.3783, 0.3875], ["Ge", 0.364, 0.1345, 0.3848], ["Ge", 0.1202, 0.8784, 0.3815], ["Ge", 0.382, 0.6251, 0.3776], ["Ge", 0.6227, 0.3767, 0.3759], ["Ge", 0.8761, 0.1367, 0.3803], ["Ge", 0.624, 0.8921, 0.3779], ["Ge", 0.8699, 0.628, 0.3763], ["Ge", 0.0101, 0.2601, 0.3404], ["Ge", 0.2502, 0.0021, 0.3398], ["Ge", 0.0028, 0.7521, 0.3374], ["Ge", 0.2484, 0.5007, 0.3385], ["Ge", 0.4956, 0.2426, 0.3385], ["Ge", 0.7535, 0.0102, 0.337], ["Ge", 0.5062, 0.755, 0.3374], ["Ge", 0.7486, 0.5012, 0.3357], ["Ge", 0.125, 0.125, 0.2949], ["Ge", 0.375, 0.375, 0.2949], ["Ge", 0.125, 0.625, 0.2949], ["Ge", 0.375, 0.875, 0.2949], ["Ge", 0.625, 0.125, 0.2949], ["Ge", 0.875, 0.375, 0.2949], ["Ge", 0.625, 0.625, 0.2949], ["Ge", 0.875, 0.875, 0.2949], ["Ge", 0.0, 0.0, 0.2528], ["Ge", 0.25, 0.25, 0.2528], ["Ge", 0.0, 0.5, 0.2528], ["Ge", 0.25, 0.75, 0.2528], ["Ge", 0.5, 0.0, 0.2528], ["Ge", 0.75, 0.25, 0.2528], ["Ge", 0.5, 0.5, 0.2528], ["Ge", 0.75, 0.75, 0.2528], ["Ge", 0.125, 0.375, 0.2107], ["Ge", 0.375, 0.125, 0.2107], ["Ge", 0.125, 0.875, 0.2107], ["Ge", 0.375, 0.625, 0.2107], ["Ge", 0.625, 0.375, 0.2107], ["Ge", 0.875, 0.125, 0.2107], ["Ge", 0.625, 0.875, 0.2107], ["Ge", 0.875, 0.625, 0.2107], ["Ge", 0.0, 0.25, 0.1685], ["Ge", 0.25, 0.0, 0.1685], ["Ge", 0.0, 0.75, 0.1685], ["Ge", 0.25, 0.5, 0.1685], ["Ge", 0.5, 0.25, 0.1685], ["Ge", 0.75, 0.0, 0.1685], ["Ge", 0.5, 0.75, 0.1685], ["Ge", 0.75, 0.5, 0.1685], ["Ge", 0.125, 0.125, 0.1264], ["Ge", 0.375, 0.375, 0.1264], ["Ge", 0.125, 0.625, 0.1264], ["Ge", 0.375, 0.875, 0.1264], ["Ge", 0.625, 0.125, 0.1264], ["Ge", 0.875, 0.375, 0.1264], ["Ge", 0.625, 0.625, 0.1264], ["Ge", 0.875, 0.875, 0.1264], ["Ge", 0.0092, 0.9961, 0.0831], ["Ge", 0.252, 0.2441, 0.0822], ["Ge", 0.0013, 0.4996, 0.0855], ["Ge", 0.251, 0.7492, 0.0813], ["Ge", 0.4996, 0.0006, 0.0838], ["Ge", 0.7444, 0.2509, 0.0845], ["Ge", 0.4994, 0.5005, 0.0829], ["Ge", 0.7475, 0.7459, 0.0864], ["Ge", 0.1251, 0.3782, 0.0427], ["Ge", 0.3887, 0.1287, 0.037], ["Ge", 0.1337, 0.8763, 0.0344], ["Ge", 0.3799, 0.6263, 0.0384], ["Ge", 0.616, 0.3685, 0.0395], ["Ge", 0.8727, 0.1209, 0.0463], ["Ge", 0.6144, 0.8581, 0.045], ["Ge", 0.8686, 0.618, 0.0451], ["Ge", 0.9728, 0.2689, 0.0074], ["Ge", 0.2977, 0.9745, 0.9925], ["Ge", 0.9671, 0.7629, 0.0042], ["Ge", 0.2574, 0.4891, 0.9984], ["Ge", 0.4728, 0.2842, 0.987], ["Ge", 0.7639, 0.9692, 0.012], ["Ge", 0.5025, 0.7479, 0.9888], ["Ge", 0.7626, 0.4793, 0.0008], ["Ho", 0.1426, 0.1257, 0.8511], ["O", 0.2001, 0.7647, 0.6254], ["O", 0.5723, 0.5215, 0.4636], ["O", 0.6156, 0.2039, 0.6947], ["O", 0.7006, 0.1147, 0.5444], ["O", 0.3472, 0.4798, 0.8151], ["O", 0.6959, 0.0976, 0.8992], ["O", 0.6189, 0.4024, 0.5625], ["Ho", 0.3604, 0.948, 0.6057], ["O", 0.492, 0.966, 0.9033], ["O", 0.7845, 0.3145, 0.9024], ["Ta", 0.881, 0.4241, 0.7558], ["O", 0.7414, 0.8446, 0.6071], ["Ta", 0.6102, 0.411, 0.6162], ["O", 0.2762, 0.0237, 0.943], ["O", 0.5061, 0.1778, 0.8632], ["O", 0.4031, 0.493, 0.8974], ["Ho", 0.5244, 0.3817, 0.5059], ["Ta", 0.1464, 0.8814, 0.7552], ["Ho", 0.1213, 0.0649, 0.5217], ["O", 0.9965, 0.3967, 0.6028], ["O", 0.8687, 0.3708, 0.9829], ["O", 0.3825, 0.9759, 0.5389], ["O", 0.8787, 0.761, 0.7675], ["Ta", 0.0789, 0.6263, 0.9183], ["Ta", 0.6238, 0.7151, 0.6105], ["O", 0.4709, 0.3904, 0.7141], ["O", 0.4963, 0.2968, 0.6316], ["O", 0.8862, 0.313, 0.5269], ["O", 0.6816, 0.8225, 0.7406], ["O", 0.4912, 0.8033, 0.6147], ["Ta", 0.0267, 0.3619, 0.551], ["Ta", 0.1099, 0.7901, 0.5766], ["Ho", 0.2957, 0.405, 0.6829], ["O", 0.6588, 0.5891, 0.8828], ["O", 0.1484, 0.5773, 0.8641], ["O", 0.0014, 0.6955, 0.6635], ["O", 0.2834, 0.0055, 0.8695], ["O", 0.805, 0.9849, 0.7899], ["O", 0.7834, 0.6451, 0.638], ["O", 0.4561, 0.1766, 0.948], ["O", 0.8975, 0.8579, 0.4332], ["O", 0.8005, 0.426, 0.8118], ["Ta", 0.969, 0.6525, 0.5153], ["Ta", 0.3144, 0.5692, 0.8583], ["O", 0.2092, 0.0333, 0.7605], ["Ho", 0.7916, 0.6991, 0.9191], ["Ta", 0.3833, 0.1166, 0.9022], ["Ho", 0.9347, 0.5043, 0.6504], ["O", 0.7558, 0.1902, 0.825], ["O", 0.9901, 0.6641, 0.5759], ["O", 0.1356, 0.2437, 0.5438], ["O", 0.0019, 0.4603, 0.9159], ["Ho", 0.4001, 0.2957, 0.8215], ["O", 0.1705, 0.9394, 0.5663], ["Ta", 0.6451, 0.7505, 0.5096], ["Ta", 0.811, 0.1688, 0.509], ["O", 0.2064, 0.7682, 0.7186], ["Ho", 0.8094, 0.2184, 0.6803], ["O", 0.2059, 0.0266, 0.6376], ["O", 0.3323, 0.5963, 0.6723], ["O", 0.4066, 0.368, 0.4434], ["O", 0.2887, 0.2338, 0.8802], ["O", 0.8098, 0.689, 0.5163], ["O", 0.0791, 0.1396, 0.7051], ["O", 0.9841, 0.599, 0.4616], ["Ta", 0.7208, 0.6803, 0.7679], ["Ta", 0.5495, 0.1335, 0.6427], ["O", 0.005, 0.9118, 0.733], ["O", 0.4754, 0.728, 0.5058], ["O", 0.9351, 0.0847, 0.5394], ["O", 0.3747, 0.8724, 0.4373], ["O", 0.9504, 0.1421, 0.6321], ["Ta", 0.8565, 0.1444, 0.7817], ["O", 0.844, 0.0815, 0.727], ["Ta", 0.8321, 0.9063, 0.7402], ["O", 0.7659, 0.5496, 0.7379], ["O", 0.4843, 0.6224, 0.954], ["O", 0.5135, 0.0746, 0.59], ["Ta", 0.1359, 0.1981, 0.7573], ["O", 0.1654, 0.7632, 0.9169], ["Ta", 0.1113, 0.148, 0.6511], ["O", 0.6874, 0.0325, 0.9718], ["O", 0.7139, 0.1012, 0.6359], ["O", 0.075, 0.0316, 0.462], ["Ta", 0.3351, 0.6475, 0.5109], ["Ta", 0.6719, 0.2298, 0.8703], ["Ho", 0.8343, 0.0262, 0.5927], ["O", 0.01, 0.2304, 0.8785], ["O", 0.6397, 0.898, 0.5289], ["O", 0.1121, 0.8058, 0.8016], ["O", 0.757, 0.8693, 0.8958], ["O", 0.9925, 0.5259, 0.7743], ["O", 0.5772, 0.3866, 0.7937], ["O", 0.2176, 0.3142, 0.7327], ["Ta", 0.6469, 0.9497, 0.9243], ["Ta", 0.5671, 0.2956, 0.7432], ["O", 0.7841, 0.6441, 0.8197], ["O", 0.907, 0.3901, 0.7005], ["O", 0.9626, 0.6812, 0.9583], ["O", 0.6778, 0.7581, 0.4552], ["O", 0.831, 0.8818, 0.6816], ["O", 0.5673, 0.3681, 0.9511], ["Ta", 0.191, 0.669, 0.6725], ["O", 0.8353, 0.0667, 0.4668], ["O", 0.9469, 0.6721, 0.8826], ["O", 0.185, 0.5522, 0.9569], ["O", 0.6268, 0.6601, 0.5599], ["O", 0.592, 0.3907, 0.8687], ["O", 0.2451, 0.703, 0.5529], ["O", 0.4454, 0.0287, 0.6617], ["O", 0.5344, 0.0223, 0.4704], ["O", 0.9722, 0.8804, 0.6053], ["O", 0.3707, 0.7196, 0.8582], ["O", 0.0602, 0.5031, 0.5258], ["Ta", 0.52, 0.0525, 0.5275], ["O", 0.7577, 0.2792, 0.7506], ["O", 0.0516, 0.7928, 0.5179], ["O", 0.566, 0.563, 0.6308], ["O", 0.0104, 0.0994, 0.8], ["O", 0.7068, 0.2654, 0.4724], ["O", 0.2215, 0.2275, 0.8054], ["O", 0.2028, 0.2799, 0.6451], ["O", 0.6174, 0.802, 0.9536], ["Ho", 0.3272, 0.8498, 0.9039], ["O", 0.1243, 0.5155, 0.6746], ["Ta", 0.6647, 0.5021, 0.8287], ["O", 0.3726, 0.4954, 0.5207], ["O", 0.5866, 0.6143, 0.7938], ["Ta", 0.5588, 0.5065, 0.9226], ["Ho", 0.9848, 0.6655, 0.8192], ["O", 0.8815, 0.386, 0.437], ["O", 0.7149, 0.5495, 0.9563], ["O", 0.0145, 0.2163, 0.96], ["O", 0.4732, 0.2041, 0.5185], ["O", 0.7546, 0.3752, 0.6384], ["O", 0.4657, 0.1993, 0.7687], ["O", 0.3828, 0.8462, 0.9731], ["Ta", 0.8785, 0.785, 0.6409], ["O", 0.2525, 0.6748, 0.463], ["Ta", 0.944, 0.3121, 0.919], ["O", 0.979, 0.2797, 0.7662], ["O", 0.8606, 0.8675, 0.9866], ["O", 0.3431, 0.3702, 0.9803]]}, "definitions": "The barrier for holes is the channel's valence edge less the insulator's, and that for electrons is the insulator's conduction edge less the channel's. By our own rule, the glass's valence edge passes over one filled level for every 20 anions, which in oxides usually puts it 0.2 to 0.7 eV under the highest, and with nitrogen can put it further. Its conduction edge passes over up to as many empty levels that are spread over fewer than ten atoms.", "run_times": ["r²SCAN and HSE06 on the channel's crystal in our DFT code (8 atoms): 44 s on 16 vCPUs (Intel Xeon).", "melt, quench and vibrations of the glass with PET-MAD, 6 runs (96 atoms): 1,197 to 1,975 s each on 4 vCPUs (AMD EPYC).", "r²SCAN relaxation of the glass in our DFT code, 6 runs (96 atoms): 202 to 640 s each on 16 vCPUs (AMD EPYC, Intel Xeon).", "levels of the glass in our DFT code, once with HSE06 and twice with dielectric-dependent PBE0, 6 runs (96 atoms): 179 to 404 s each on 16 vCPUs (AMD EPYC, Intel Xeon).", "melt and quench of the insulator on the channel with PET-MAD, 10 runs (232 atoms): 652 to 1,073 s each on 16 vCPUs (AMD EPYC, Intel Xeon).", "r²SCAN relaxation of the stack in our DFT code, 10 runs (232 atoms): 427 to 1,250 s each on 16 vCPUs (AMD EPYC, Intel Xeon)."]}